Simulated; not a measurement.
{"step": "Ta((CH3)3CN)(N(CH3)2)2(NH)* + H* → Ta((CH3)3CN)(N(CH3)2)(NH)* + HN(CH3)2*", "face": "ε-TaN(10-11)", "about": "Part of a network of reactions for the thermal atomic layer deposition of TaN on itself. The slab was cut from the crystal at rev-vdW-DF2's lattice (a = 5.210, c = 2.913 Å), and is 9.2 Å thick, with its lowest 58% of atoms held and N outermost. In rev-vdW-DF2 it had the lowest surface energy of 12 endings with the film's own formula, of 4 low-index faces that aren't polar, each in its smallest cell. In rev-vdW-DF2's tests of this slab with Cl, CO and an adatom, a finer k-mesh than the energies' moved an energy of adsorption by up to 0.02 eV (0.7%), a wider cell (where the site was the same) by 0.006 eV (0.3%), and more held layers by 0.03 eV (1.1%), where the percentages are of those energies' mean size. Vibrations are taken on a rigid slab, so by the reduced mass the stretch of a bond to one of its N, other than H's, can be a quarter or more too low. The film is taken to be this form of the crystal, though it may grow in another, or be amorphous.", "method": "Plane-wave PAW DFT in our DFT code. rev-vdW-DF2 made the structures and vibrations, from starts that learned potentials proposed, and r²SCAN+rVV10, optB88-vdW and RPBE are single points on those structures. optB88-vdW is close kin to rev-vdW-DF2, so their agreement shows little, and RPBE has no dispersion, so it binds large fragments too weakly. A star marks what is adsorbed. Each fragment is alone in its cell on a clean face, where a film that grows is crowded and rough. Energies are electronic, with no zero-point energy unless they say so. The slab is Ta84N84, with its lowest 98 atoms held, in a cell of 1.96 nm² by 27.5 Å, with a dipole correction. Its k-mesh is 2×2 shifted for structures and 2×2 shifted for energies, which are extrapolated from a Gaussian smearing of 0.2 eV. Each energy had a search for lower electronic states. rev-vdW-DF2's also tested for a magnet, and the other methods have spin only where it found one. Wavenumbers are with the slab held still, so by the reduced mass the stretch of a bond to one of its atoms is too low, by up to about half where that atom is much the lighter. Reactants and products are each at their lowest found, and apart, from runs that aren't among those timed here. Atoms count as bonded within 1.22 times the sum of their covalent radii plus 0.1 Å, and hollows of different stacking aren't told apart.", "search": "The learned potential PET-MAD began 18 scans and 40 guesses with the bonds half made, and refined the lowest, which it also tried at 24 other places. Another learned potential climbed from 32 copies of the lowest tops. DFT tried 3 of the lowest paths, and a lower one may exist. Moves between sites and conformers are taken to be faster than the step. One calculator jumped between all these structures, which is the likely cause of any warning on its trajectory's energy.", "known_errors": ["Against 15 barriers of small molecules on Ru, Rh, Ir and NiAl, derived from measurements (three are those of functionals that match molecular beams, one of them RPBE), the mean absolute error was 0.41 eV (46% of the mean size) in rev-vdW-DF2, 0.50 (55%) in r²SCAN+rVV10, 0.35 (39%) in optB88-vdW and 0.16 (18%) in RPBE. On average rev-vdW-DF2 put the 7 from the gas 0.56 eV (77%) too low, the 5 splittings on the surface 0.29 eV (31%) too low and the 3 recombinations 0.28 eV (22%) too high. In rev-vdW-DF2, 29 differences between them of over 0.2 eV (0.87 on average) were 58% off, and 86% had the right sign. So rev-vdW-DF2 missed our pass mark (0.2 eV and 25%, with differences under 50% off and 85% right in sign). RPBE met it. Trends between faces are barely tested. No measured case had a halogen, a precursor or a large ligand, or was on Mo or a silicide.", "In all 26 whole reactions that were checked against tabulated enthalpies (of metal halides, carbonyls and RuO₄), all four methods put the way from the gaseous precursor to the film too far uphill, by a mean 1.6 to 1.9 eV a molecule (47% to 57% of the mean size). Their spread doesn't show this error, and how it's shared among the steps is unknown.", "A random 162 steps were searched again on PET-MAD alone, about three times as hard and from another seed. In rev-vdW-DF2 its top was over 0.1 eV lower (about 14% of a typical barrier) in 24, and that much higher in 11. Only 10 of the lower ones were converged saddles that lead to the products, and those were at most 0.5 eV lower.", "As a test of the program alone, VASP made r²SCAN+rVV10 single points on the same structures for 1099 steps of smaller fragments without spin. Its barriers differed from our DFT code's by a mean 0.004 eV (0.6% of their mean size), and by at most 0.03."], "outcome": "The top is a saddle that was converged on DFT's forces, with a negative curvature along its mode. DFT relaxations from its two sides gave the structures before and after it. Those could stop at 0.05 eV/Å, so either may be a shelf and no true minimum.", "top_above_the_reactants_eV": {"rev-vdW-DF2": 1.98, "r²SCAN+rVV10": 2.14, "optB88-vdW": 2.1, "RPBE": 2.47, "range": "0.49 eV, 23% of their mean size (0.16 eV without RPBE)"}, "reaction_energy_eV": {"rev-vdW-DF2": -0.42, "r²SCAN+rVV10": -0.42, "optB88-vdW": -0.41, "RPBE": -0.69, "range": "0.28 eV, 58% of their mean size (0.01 eV without RPBE)", "signs": "agree"}, "rates": {"about": "By transition-state theory, at kT/h over the highest in free energy of the top and the two sides, with no tunnelling, diffusion or count of equivalent paths. Where two fragments meet, a constant is per site, and is to be multiplied by both coverages. The adsorbate's atoms vibrate harmonically on a rigid slab, with imaginary modes and those under 50 cm⁻¹ raised to that, which understates the entropy of what is loosely bound.", "°C": [200, 300, 400], "forward": {"rev-vdW-DF2_zero_point_change_to_the_top_eV": -0.06, "rev-vdW-DF2_prefactor_over_the_top_at_300_°C_per_s": "2.2e+12", "log10_rate_constant_per_s": {"rev-vdW-DF2": [-8.2, -4.5, -2.0], "r²SCAN+rVV10": [-9.8, -5.9, -3.1], "optB88-vdW": [-9.4, -5.5, -2.8], "RPBE": [-13.3, -8.8, -5.6], "range": [5.1, 4.3, 3.6], "range_without_RPBE": [1.6, 1.4, 1.1]}}, "backward": {"rev-vdW-DF2_zero_point_change_to_the_top_eV": -0.18, "rev-vdW-DF2_prefactor_over_the_top_at_300_°C_per_s": "1.5e+11", "log10_rate_constant_per_s": {"rev-vdW-DF2": [-12.5, -8.4, -5.4], "r²SCAN+rVV10": [-14.1, -9.7, -6.6], "optB88-vdW": [-13.6, -9.2, -6.2], "RPBE": [-20.5, -14.9, -11.0], "range": [8.0, 6.5, 5.6], "range_without_RPBE": [1.6, 1.3, 1.2]}}}, "in_rev-vdW-DF2": {"apart": {"Ta((CH3)3CN)(N(CH3)2)2(NH)*": "Ta to 1 N and 2 Ta; H to 1 Ta; N to 1 Ta; N to 2 Ta", "H*": "H to 2 Ta", "Ta((CH3)3CN)(N(CH3)2)(NH)*": "Ta to 1 N and 4 Ta; N to 1 Ta; N to 2 Ta", "HN(CH3)2*": "N to 1 Ta"}, "along_the_path": {"before": {"eV_against_the_top_on_the_structures_mesh": -1.56, "parting_Ta1–N29_Å": 2.24, "forming_N29–H36_Å": 2.42, "bonded": "Ta to 2 N and 3 Ta; C to 1 Ta; H to 1 Ta; N to 1 Ta (×2); N to 2 Ta; H to 2 Ta"}, "top": {"eV_against_the_top_on_the_structures_mesh": 0.0, "parting_Ta1–N29_Å": 3.29, "forming_N29–H36_Å": 1.38, "bonded": "Ta to 2 N and 4 Ta; C to 1 Ta; H to 1 Ta; N to 1 Ta (×2); N to 2 Ta; H to 2 Ta"}, "after": {"eV_against_the_top_on_the_structures_mesh": -0.56, "parting_Ta1–N29_Å": 3.86, "forming_N29–H36_Å": 1.03, "bonded": "Ta to 2 N and 4 Ta; C to 1 Ta; H to 1 Ta; N to 1 Ta (×2); N to 2 Ta"}}, "at_the_top": {"bonds_to_the_slab_Å": {"Ta1–N(s)": [2.13, 2.35], "Ta1–Ta(s)": [2.87, 3.13, 3.14, 3.53], "C7–Ta(s)": [2.69], "H8–Ta(s)": [2.2], "N15–Ta(s)": [2.25], "N29–Ta(s)": [2.31], "N34–Ta(s)": [2.15, 2.21], "H36–Ta(s)": [1.93, 2.23]}, "own_bonds_Å": {"C2–C6": 1.54, "C6–C7": 1.55, "C6–C11": 1.54, "Ta1–N15": 1.96, "C6–N15": 1.48, "Ta1–N20": 2.02, "C16–N20": 1.46, "N20–C21": 1.46, "C25–N29": 1.47, "N29–C30": 1.47, "Ta1–N34": 2.12}, "bader_charge_e": -0.86, "bader_charges_e": {"Ta1": 2.15, "C2": 0.03, "C6": 0.38, "C7": -0.13, "C11": 0.01, "N15": -1.28, "C16": 0.32, "N20": -1.15, "C21": 0.34, "C25": 0.31, "N29": -1.03, "C30": 0.32, "N34": -1.42}, "work_function_eV": {"clean": 4.27, "with_it": 3.51}, "d_band_centre_of_the_bonded_atoms_when_clean_eV": 0.92, "largest_move_of_a_slab_atom_Å": 0.2, "wavenumbers_cm-1": "1154i 54 70 79 81 91 115 122 131 136 143 153 163 174 186 195 204 210 219 243 247 251 269 288 303 307 329 348 362 382 390 420 425 476 484 517 527 532 548 563 777 862 880 897 903 935 962 969 970 998 1016 1030 1049 1058 1076 1104 1111 1118 1137 1145 1174 1188 1217 1228 1273 1341 1362 1369 1382 1390 1393 1408 1411 1417 1421 1426 1429 1431 1437 1439 1445 1449 1455 1458 1499 1582 2565 2857 2865 2870 2875 2891 2903 2909 2939 2942 2947 2953 2986 2999 3015 3017 3034 3037 3039 3051 3061 3270", "structure_Å": "Ta1 0.00 0.00 1.17; C2 0.06 3.08 3.38; H3 -0.30 3.70 4.21; H4 0.47 2.15 3.79; H5 0.87 3.61 2.86; C6 -1.09 2.80 2.39; C7 -1.52 4.18 1.82; H8 -0.62 4.59 1.27; H9 -2.43 4.04 1.20; H10 -1.77 4.87 2.63; C11 -2.34 2.24 3.10; H12 -3.14 2.09 2.37; H13 -2.68 2.94 3.88; H14 -2.14 1.27 3.59; N15 -0.62 1.85 1.36; C16 -0.02 -0.57 4.12; H17 -0.59 0.36 4.01; H18 -0.69 -1.32 4.59; H19 0.81 -0.37 4.82; N20 0.47 -1.06 2.83; C21 1.17 -2.32 3.03; H22 1.97 -2.20 3.78; H23 1.61 -2.70 2.11; H24 0.47 -3.09 3.43; C25 3.38 2.51 2.56; H26 2.95 3.45 2.21; H27 4.49 2.61 2.52; H28 3.11 2.35 3.62; N29 2.93 1.37 1.75; C30 3.40 0.15 2.41; H31 3.21 -0.72 1.77; H32 2.86 0.01 3.36; H33 4.48 0.20 2.62; N34 -1.92 -0.73 0.65; H35 -2.05 -1.65 1.09; H36 3.74 1.28 0.64; Ta(s) -0.92 -1.20 -1.27; Ta(s) -1.32 2.08 -0.77; Ta(s) 2.32 -1.70 -0.88; N(s) 0.16 0.63 -0.86; Ta(s) 2.15 1.65 -0.40; N(s) 0.54 -1.99 0.06; Ta(s) -1.54 5.48 -0.53; Ta(s) -3.64 -0.13 -0.49; Ta(s) 4.80 0.72 -1.24"}}, "notes": ["Whatever has over nine atoms other than H is in a wider cell than the rest. Each energy is taken against its own cell's clean slab."], "run_times": ["a search for a fragment's poses with the learned potential PET-MAD (203 atoms): 2,323 s on 16 vCPUs (AMD EPYC).", "a search for a step's saddles with the learned potential PET-MAD (204 atoms): 3,382 s on 16 vCPUs (AMD EPYC).", "rev-vdW-DF2 search for a saddle and its ends in our DFT code, with the learned potential PET-MAD choosing the steps (204 atoms): 20,655 s on 16 vCPUs (Intel Xeon).", "rev-vdW-DF2 relaxation of a slab in our DFT code (168 atoms): 202 s on 16 vCPUs (Intel Xeon).", "a run of our DFT code that needed more memory, 2 runs (168 to 204 atoms): 312 to 484 s each on 16 vCPUs (AMD EPYC, Intel Xeon).", "rev-vdW-DF2 single point on a slab in our DFT code, with a search for lower electronic states, 2 runs (168 to 204 atoms): 890 to 1,402 s each on 32 vCPUs (AMD EPYC, Intel Xeon).", "r²SCAN+rVV10 single point on a slab in our DFT code, with a search for lower electronic states, 2 runs (168 to 204 atoms): 567 to 1,000 s each on 16 vCPUs (AMD EPYC, Intel Xeon).", "optB88-vdW single point on a slab in our DFT code, with a search for lower electronic states, 2 runs (168 to 204 atoms): 293 to 496 s each on 16 vCPUs (AMD EPYC, Intel Xeon).", "RPBE single point on a slab in our DFT code, with a search for lower electronic states, 2 runs (168 to 204 atoms): 319 to 431 s each on 16 vCPUs (Intel Xeon).", "rev-vdW-DF2 single point on a slab in our DFT code, with a search for lower electronic states (168 atoms): 192 s on 16 vCPUs (AMD EPYC).", "searches for saddles and their ends with a learned potential, and not DFT (204 atoms): 31 s on one shared H100.", "rev-vdW-DF2 force constants of an adsorbate by finite differences in our DFT code, 6 runs (204 atoms): 3,084 to 10,031 s each on 16 vCPUs (AMD EPYC, Intel Xeon)."]}